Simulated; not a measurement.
{"formula": "UTeF", "space_group": "P-6m2", "property": "magnetic ground state among collinear orders", "method": {"name": "r²SCAN", "program": "dft", "known_error": "On compounds of Ce, Yb and the actinides in our tests, it told rightly whether a magnet has a net moment or is an antiferromagnet in 29 of 41, and gave moments to 30 of 43 that have no magnetic order."}, "notes": ["The moments are spins alone, and a site's is that within a sphere whose radius is about 0.4 of its atom's shortest bond.", "The values with spin–orbit coupling rest on a further run, with no atom moved and the spins started along c. All the others leave it out. A small change in an actinide's spin doesn't show that the coupling matters little.", "The polarisation is averaged over about 0.1 eV.", "A partly filled 5f shell has several states in r²SCAN, and a calculation can end in one that is up to 0.1 eV per atom above the lowest, with another gap and another ranking of the magnetic orders. In our tests, r²SCAN's volumes for metals with moments on uranium ran from 4% too small to 7% too large.", "The moments on uranium are the spins alone, without the orbital moment, which opposes the spin and is usually as large or larger. The real moments on uranium, and their order, may be quite different, and in many such metals they vanish.", "Without a U, r²SCAN can turn an insulating oxide or halide with moments into a metal.", "r²SCAN can give a metal moments that are too large, or that the real one lacks, and can choose the wrong order."], "caution": "Some of these results are doubtful; see the notes after them.", "values": {"magnetic_order": "ferromagnetic", "kind_of_order_is_decided_in_this_method": false, "net_moment_μB_per_formula_unit": 3.0, "magnetisation_T": 0.5, "site_moments_μB": {"U": 2.47, "Te": -0.05}, "spin_polarisation_at_fermi_level_percent": 88, "with_spin_orbit": {"sizes_of_spin_moments_μB": {"U": 2.35}, "net_spin_moment_μB_per_formula_unit": 2.89}, "without_it_on_the_same_k_points": {"sizes_of_spin_moments_μB": {"U": 2.47}, "net_spin_moment_μB_per_formula_unit": 3.0}, "list_of_orders_from_another_structure_or_filling": [{"order": "spins opposed in 2/3 of the U–U pairs at 4.27 Å, none at 4.39 Å, 2/3 at 6.12 Å and 1/3 at 7.39 Å", "energy_meV_per_magnetic_atom": -384}, {"order": "spins opposed in 2/3 of the U–U pairs at 4.27 Å, all at 4.39 Å, 1/3 at 6.12 Å and 2/3 at 7.39 Å", "energy_meV_per_magnetic_atom": -323}, {"order": "spins opposed in 2/3 of the U–U pairs at 4.27 Å, none at 4.39 Å, 2/3 at 6.12 Å and 2/3 at 7.39 Å", "energy_meV_per_magnetic_atom": -317}, {"order": "parallel spins", "energy_meV_per_magnetic_atom": 0}]}, "structure": {"cell": {"a": 4.287, "c": 4.412}, "sites": [["U", "1a", 0, 0, 0], ["Te", "1d", "1/3", "2/3", 0.5], ["F", "1e", "2/3", "1/3", 0]], "relaxed_in": "r²SCAN", "starting_structure": "a calculated one from the Alexandria database"}, "ground_state": {"method": "r²SCAN", "program": "dft", "energy_above_hull_meV_per_atom": 0}, "notes_on_the_results": {"notes": ["Opposed spins lay about as low or lower in the rougher runs, and that order may not have been relaxed in the structure by which parallel spins then gained, so the kind of order isn't decided.", "By their coarse meshes of k-points, the list's energies can be several meV off.", "This is the lowest state found from six collinear starts. The list's distances and energies, per U, are from rougher runs with fewer k-points, on the structure to which parallel spins first relaxed. With the two compared states relaxed and with the full k-points, the best other state lies 13.9 meV per U higher. The list leaves out further states, from +19.0 up.", "Parallel spins gain 412 meV per U by a distortion that changes the crystal's symmetry, to which an opposed order led, and the comparison allows for that. Much of that gain may come from another filling of the f orbitals, and not from the atoms' moves.", "A distortion to a lower symmetry strains the crystal by up to 0.3% and shifts atoms by up to 0.04 Å, which is averaged out in the structure that is given. Before that averaging, U has 3 F (1 at 2.41 and 2 at 2.51 Å).", "The list is from before parallel spins gained 412 meV per U, so its differences hold much of that gain, and aren't couplings of the spins.", "It isn't a half-metal: the minority spin has a gap of 1.39 eV, but the bands that touch have opposite spins. DFT can miss strong correlation in the 5f bands of uranium, so the real states at the Fermi level may be quite different.", "Spin–orbit coupling takes the ground state's density of states at the Fermi level from 0.05 to 0.20 per eV per atom."]}}